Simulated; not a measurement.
{"material": "amorphous SiO₂/largely crystalline HfO₂ with an oxide layer of 50% Pr and 50% Ti, at 3.6×10¹⁴ cations/cm²", "family": "thinner and thicker dipole layers between amorphous silica and largely crystalline hafnia", "design": {"dopant": "Pr", "codopant": "Ti", "share": 50, "cations": 4}, "added_cations_1e14_per_cm2": {"Pr": 1.81, "Ti": 1.81}, "method": "Learned potentials made this structure. NEP89 quenched the two films, and PET-MAD relaxed them, and then, with every mass set to 25 u, melted the middle of the stack at 5000 K, held it at 3200 K for 4.5 ps, cooled it to 1400 K in 9 ps and then to 100 K, and relaxed it. r²SCAN in our DFT code at 500 eV (PAW, Γ point, dipole correction) then relaxed it for up to 12 steps, towards 0.12 eV/Å. Atoms tagged 0 stayed where the potentials put them, and those tagged 2 moved as one body. The undoped stacks' and crystalline oxides' values were calculated beforehand in our DFT code, with the same PAW files. A threshold shift is the vacuum step of a blank, which is the same stack with a layer of HfO₂, less this stack's. The learned potential is poor for open 4f shells, so it melted La in place of Pr, and only the DFT relaxation tells the two apart. There Pr is trivalent, with its 4f electrons held in the core, so their levels are left out of the gap. The blank's layer has as many cations as this one. What HSE06 adds to the blank is taken from a blank with eight. No cell was tested for whether bonds still join the silica to the hafnia.", "check_against_measurements": "At this dose the method failed its check. With La, Al and Y, mean shifts from the blank were 0.165 V off, where predicting no shift gives 0.166, though the three came out in the measured order. From the stack with no layer, which wasn't the check's zero, they were 0.05 V off. The measured values were interpolated or scaled from other doses, and the other elements and quantities are unchecked at this one. No measured shift was compared for Pr. Measured with Ti alone, in other stacks: about +0.25 V for 1 nm of its oxide (Maeng et al., Applied Physics Letters 96, 082905, 2010).", "limits": "There is no silicon channel, gate metal or fixed charge, and the layer was put at the interface by hand. The potentials have no explicit long-range electrostatics. PET-MAD's energies favour large dipoles more than r²SCAN's do, so it probably exaggerates differences between layers. The slab's free faces can set its gap. The melt's height is fixed by an assumed volume for each oxide, which the added thickness mostly repeats.", "note": "This is one small glass. Its step scatters from glass to glass by 0.6 to 1.2 V, depending on the layer, so only the mean of many is a prediction. A state's shares are as our DFT code divides it among the atoms, and another division would give other shares.", "caution": "Some of these results are doubtful; see the notes after them.", "zero_of_the_shifts": "The blank only adds HfO₂ to HfO₂, which should shift nothing, yet its vacuum step lies 0.21 ± 0.05 V from that of the stack with no layer, for an unknown cause. So the zero of these shifts is unsure by about that much, and those from the blank were mostly more negative than the measured ones.", "threshold_shift_of_all_cells_V": {"mean": -0.266, "standard_error": 0.067, "cells": 128, "mean_from_the_stack_with_no_layer": -0.053}, "r2SCAN": {"vacuum_step_hafnia_less_silica_eV": -2.263, "slab_gap_eV": 3.649, "highest_filled_state_shares": {"O": 0.94, "Si": 0.02, "Hf": 0.03, "Ti": 0.0, "Pr": 0.01}, "lowest_empty_state_shares": {"O": 0.19, "Si": 0.01, "Hf": 0.01, "Ti": 0.79, "Pr": 0.0}, "threshold_shift_V": 1.971, "largest_force_left_eV_per_angstrom": 1.928, "dopants": {"Pr": {"effective_coordination_number": 4.11, "oxygen_bond_angstrom": 2.364, "share_of_its_oxygens_on_Si": 0.3, "share_of_its_oxygens_on_Hf": 0.6}, "Ti": {"effective_coordination_number": 4.6, "oxygen_bond_angstrom": 1.881, "share_of_its_oxygens_on_Si": 0.5, "share_of_its_oxygens_on_Hf": 0.5}}, "Si_O_Si_bridges": 44, "oxygens_on_one_Si": 8, "O_O_bonds": 0}, "structure_from_the_learned_potentials": {"cell_angstrom": [10.5, 10.5, 28.0], "elements": "O O O O Si O O Si O Si O Si O O O O O Si Si O O Si Si Si O Si O O O Si O O O Si Si O O O Si O Si O O Si O Si O O Si O O O O O Si O O O O O O Si O Si Si O O O Si O O Si O O Hf O O O O O Hf O Hf Hf O O O Hf Hf O Hf Hf O O Hf Hf O O O O O O O O O Hf O O Hf Hf O O O O O O O Hf O O O Hf Hf Hf O Hf Hf O O O Hf O O O Hf O O O Hf O Hf O Hf O O O O Ti Ti O Pr O Pr O O", "tags": "11101010110011101010101001111111010100000111000000000001100111001111000111221212221211212222211111112212122121221211212111211122221221122111212211111111111", "positions_angstrom": [[2.788, 5.865, 11.986], [7.758, 8.212, 9.943], [9.884, 2.368, 12.199], [5.884, 2.443, 5.696], [0.661, 1.479, 11.763], [0.564, 1.267, 5.611], [7.194, 1.414, 12.414], [8.22, 1.629, 8.496], [8.854, 5.924, 9.306], [3.894, 5.315, 10.79], [4.979, 0.571, 7.462], [3.121, 4.092, 7.879], [6.164, 9.511, 11.742], [0.69, 8.825, 10.332], [3.214, 1.781, 9.896], [8.508, 2.124, 5.457], [8.631, 9.201, 12.393], [9.2, 8.319, 6.074], [1.46, 7.934, 9.184], [8.0, 7.351, 5.468], [5.771, 0.919, 10.063], [5.835, 0.018, 8.715], [7.473, 8.516, 11.555], [1.862, 1.843, 8.974], [3.276, 1.653, 5.828], [4.42, 7.728, 9.268], [8.482, 2.142, 9.989], [3.234, 4.867, 9.334], [9.944, 6.266, 11.644], [2.311, 6.667, 13.36], [10.332, 4.091, 10.247], [0.93, 6.41, 9.393], [7.012, 6.582, 7.744], [10.203, 5.706, 10.141], [3.934, 6.487, 6.366], [2.945, 8.135, 9.765], [9.583, 1.3, 7.693], [5.411, 6.386, 5.672], [4.66, 1.943, 6.646], [0.157, 7.94, 5.424], [6.974, 6.236, 6.143], [0.487, 10.47, 12.372], [4.625, 1.261, 12.263], [9.158, 3.222, 10.959], [1.915, 0.639, 7.882], [9.534, 1.0, 6.09], [1.792, 3.168, 8.011], [2.84, 7.321, 5.507], [8.152, 7.243, 8.705], [7.395, 0.229, 8.308], [2.162, 9.77, 5.621], [4.149, 7.168, 7.808], [7.429, 4.682, 5.825], [3.195, 5.057, 6.591], [1.643, 8.293, 6.004], [2.794, 10.132, 11.402], [4.866, 6.596, 10.343], [9.048, 9.944, 5.822], [7.467, 2.858, 7.738], [1.736, 8.131, 12.832], [4.579, 4.107, 11.538], [6.034, 0.635, 11.646], [4.41, 3.12, 7.735], [1.981, 0.748, 6.236], [3.267, 1.178, 11.401], [0.718, 1.52, 10.12], [5.368, 9.018, 9.06], [2.126, 2.032, 12.266], [7.337, 3.072, 6.13], [9.196, 7.953, 7.676], [1.437, 8.235, 7.601], [1.444, 9.272, 11.717], [7.79, 1.653, 15.153], [0.757, 0.18, 17.938], [2.194, 0.456, 22.148], [0.442, 6.855, 22.572], [5.732, 3.383, 16.886], [2.198, 9.703, 20.564], [6.028, 0.926, 17.601], [5.695, 9.71, 20.56], [9.193, 0.457, 22.146], [5.694, 7.183, 20.761], [9.399, 9.669, 18.371], [5.694, 0.46, 22.144], [5.645, 8.507, 16.78], [5.95, 6.046, 16.703], [5.694, 1.933, 20.754], [7.484, 2.242, 17.083], [7.445, 8.297, 21.044], [7.445, 4.414, 22.517], [5.694, 5.709, 22.149], [0.446, 3.042, 21.046], [3.946, 4.414, 22.521], [0.366, 3.198, 18.953], [7.451, 7.314, 17.223], [0.267, 1.926, 17.049], [8.797, 8.868, 16.622], [3.67, 5.613, 17.714], [0.625, 5.614, 18.157], [3.985, 8.379, 18.981], [0.444, 4.412, 22.517], [9.195, 7.178, 20.751], [6.165, 3.933, 14.012], [7.447, 6.857, 22.571], [7.418, 8.725, 18.835], [7.445, 3.047, 21.043], [2.194, 7.175, 20.758], [8.894, 1.03, 17.866], [3.943, 8.295, 21.048], [9.326, 4.767, 18.403], [7.445, 9.664, 22.519], [0.443, 9.662, 22.515], [7.424, 3.39, 18.852], [2.194, 1.925, 20.756], [2.554, 8.236, 16.712], [3.634, 0.24, 18.005], [3.942, 6.855, 22.576], [5.729, 4.728, 18.351], [9.196, 1.928, 20.756], [9.038, 6.099, 16.662], [4.043, 3.326, 18.905], [2.13, 4.406, 18.452], [3.944, 3.046, 21.046], [4.103, 7.081, 16.369], [9.004, 4.565, 14.119], [2.189, 9.272, 18.334], [2.194, 5.706, 22.149], [5.694, 4.461, 20.562], [3.944, 1.605, 22.572], [3.946, 9.664, 22.521], [4.132, 2.022, 17.119], [7.443, 1.607, 22.569], [9.192, 9.706, 20.561], [2.135, 2.901, 17.051], [5.458, 9.695, 18.408], [9.195, 4.455, 20.56], [0.444, 1.604, 22.575], [7.517, 5.94, 18.706], [7.69, 2.947, 13.635], [9.117, 7.063, 14.131], [9.194, 5.708, 22.143], [1.155, 5.899, 14.24], [0.445, 8.292, 21.043], [2.197, 4.454, 20.565], [3.578, 6.655, 14.433], [9.277, 3.428, 16.856], [0.402, 8.409, 18.951], [8.505, 5.939, 12.686], [9.94, 5.817, 15.06], [7.165, 7.007, 12.174], [4.0, 3.632, 13.722], [8.114, 4.155, 11.77], [9.139, 10.106, 14.445], [0.062, 1.095, 15.312], [4.004, 1.974, 15.224]]}, "structure_after_r2SCAN": {"cell_angstrom": [10.5, 10.5, 28.0], "elements": "O O O O Si O O Si O Si O Si O O O O O Si Si O O Si Si Si O Si O O O Si O O O Si Si O O O Si O Si O O Si O Si O O Si O O O O O Si O O O O O O Si O Si Si O O O Si O O Si O O Hf O O O O O Hf O Hf Hf O O O Hf Hf O Hf Hf O O Hf Hf O O O O O O O O O Hf O O Hf Hf O O O O O O O Hf O O O Hf Hf Hf O Hf Hf O O O Hf O O O Hf O O O Hf O Hf O Hf O O O O Ti Ti O Pr O Pr O O", "tags": "11101010110011101010101001111111010100000111000000000001100111001111000111221212221211212222211111112212122121221211212111211122221221122111212211111111111", "positions_angstrom": [[2.623, 5.863, 11.729], [7.603, 8.171, 9.885], [9.914, 2.43, 12.124], [5.884, 2.443, 5.696], [0.688, 1.511, 11.741], [0.564, 1.267, 5.611], [7.344, 1.397, 12.295], [8.22, 1.629, 8.496], [8.875, 5.955, 9.324], [3.877, 5.348, 10.734], [4.979, 0.571, 7.462], [3.121, 4.092, 7.879], [6.154, 9.52, 11.786], [0.68, 8.926, 10.25], [3.221, 1.809, 9.895], [8.508, 2.124, 5.457], [8.698, 9.198, 12.049], [9.2, 8.319, 6.074], [1.458, 7.974, 9.174], [8.0, 7.351, 5.468], [5.798, 0.922, 10.055], [5.835, 0.018, 8.715], [7.407, 8.469, 11.481], [1.862, 1.843, 8.974], [3.276, 1.653, 5.828], [4.408, 7.75, 9.258], [8.493, 2.192, 9.958], [3.262, 4.864, 9.303], [9.985, 6.297, 11.643], [2.184, 6.63, 13.097], [10.373, 4.128, 10.187], [0.955, 6.451, 9.393], [7.012, 6.582, 7.744], [10.235, 5.742, 10.139], [3.934, 6.487, 6.366], [2.943, 8.179, 9.751], [9.583, 1.3, 7.693], [5.411, 6.386, 5.672], [4.66, 1.943, 6.646], [0.157, 7.94, 5.424], [6.974, 6.236, 6.143], [0.487, 10.503, 12.348], [4.696, 1.312, 12.237], [9.184, 3.284, 10.89], [1.915, 0.639, 7.882], [9.534, 1.0, 6.09], [1.792, 3.168, 8.011], [2.84, 7.321, 5.507], [8.152, 7.243, 8.705], [7.395, 0.229, 8.308], [2.162, 9.77, 5.621], [4.149, 7.168, 7.808], [7.429, 4.682, 5.825], [3.195, 5.057, 6.591], [1.643, 8.293, 6.004], [2.815, 10.181, 11.416], [4.86, 6.627, 10.332], [9.048, 9.944, 5.822], [7.467, 2.858, 7.738], [1.67, 8.139, 12.699], [4.618, 4.224, 11.576], [6.094, 0.667, 11.635], [4.41, 3.12, 7.735], [1.981, 0.748, 6.236], [3.308, 1.234, 11.421], [0.707, 1.528, 10.096], [5.342, 9.037, 9.053], [2.134, 2.07, 12.231], [7.337, 3.072, 6.13], [9.196, 7.953, 7.676], [1.437, 8.235, 7.601], [1.44, 9.338, 11.64], [7.278, 1.192, 14.901], [-0.0, 0.005, 16.877], [1.477, 0.439, 21.525], [-0.276, 6.838, 21.95], [5.072, 3.358, 16.321], [1.48, 9.686, 19.941], [5.304, 0.921, 17.254], [4.978, 9.693, 19.938], [8.476, 0.441, 21.523], [4.977, 7.166, 20.138], [8.655, 9.681, 17.786], [4.977, 0.443, 21.522], [4.993, 8.506, 16.207], [5.239, 6.004, 16.191], [4.977, 1.916, 20.132], [6.776, 2.084, 16.553], [6.728, 8.28, 20.421], [6.728, 4.398, 21.894], [4.977, 5.693, 21.526], [-0.272, 3.026, 20.423], [3.228, 4.397, 21.898], [-0.354, 3.329, 18.306], [6.779, 7.278, 16.665], [-0.461, 1.953, 16.483], [8.063, 8.882, 16.077], [2.986, 5.559, 17.238], [0.033, 5.354, 16.878], [3.261, 8.239, 18.262], [-0.273, 4.396, 21.895], [8.478, 7.161, 20.129], [6.676, 3.872, 14.052], [6.73, 6.84, 21.948], [6.714, 8.684, 18.267], [6.728, 3.03, 20.421], [1.477, 7.159, 20.135], [8.254, 1.103, 17.545], [3.226, 8.278, 20.425], [8.484, 4.7, 17.755], [6.727, 9.648, 21.896], [-0.274, 9.645, 21.892], [6.789, 3.403, 18.272], [1.477, 1.909, 20.134], [1.721, 8.092, 16.089], [2.918, 0.105, 17.355], [3.225, 6.839, 21.953], [5.033, 4.699, 17.786], [8.478, 1.912, 20.134], [8.376, 6.106, 16.309], [3.326, 3.288, 18.311], [1.487, 4.307, 17.797], [3.226, 3.029, 20.423], [3.47, 7.153, 16.039], [9.289, 4.614, 14.075], [1.435, 9.209, 17.644], [1.477, 5.689, 21.527], [4.976, 4.444, 19.94], [3.226, 1.589, 21.949], [3.228, 9.647, 21.898], [3.464, 1.926, 16.59], [6.726, 1.59, 21.947], [8.475, 9.689, 19.938], [1.478, 2.748, 16.549], [4.758, 9.635, 17.832], [8.478, 4.438, 19.937], [-0.273, 1.587, 21.953], [6.747, 5.917, 18.215], [8.136, 2.76, 13.709], [9.219, 7.136, 14.116], [8.477, 5.692, 21.521], [1.131, 5.884, 14.08], [-0.272, 8.275, 20.42], [1.479, 4.438, 19.942], [3.508, 6.606, 14.097], [8.44, 3.363, 16.236], [-0.316, 8.384, 18.355], [8.586, 5.949, 12.731], [10.045, 5.86, 15.118], [7.184, 7.03, 12.248], [4.443, 3.954, 13.775], [8.198, 4.177, 11.799], [8.958, 9.884, 14.088], [-0.733, 1.731, 14.554], [3.537, 2.008, 14.754]]}, "notes_on_the_results": {"known_limit": "Where our DFT code holds a lanthanide's 4f shell in the core, it uses pslibrary's PAW files with an added f projector. That projector was set by agreement with VASP, so a repeat in VASP isn't wholly independent. "}, "run_times": ["melt and quench of 2 cells with the learned potential PET-MAD, 64 runs (155 atoms): 2,982 to 7,378 s each on 4 vCPUs (AMD EPYC, Intel Xeon).", "r²SCAN relaxation in our DFT code, 128 runs (155 atoms): 131 to 1,157 s each on 16 vCPUs (AMD EPYC, Intel Xeon).", "HSE06 single point in our DFT code, 4 runs (155 atoms): 582 to 663 s each on 16 vCPUs (AMD EPYC)."]}